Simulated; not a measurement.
{"material": "amorphous Si₇₄Ca₂₆ oxynitride with 35% N", "family": "silicate glasses and oxynitrides", "design": {"base": "Si", "second": "Ca", "second_percent": 26, "third": null, "third_percent": 0, "fourth": null, "fourth_percent": 0, "nitrogen": 35}, "nominal_atomic_percent": {"Ca": 10.48, "N": 20.89, "O": 38.8, "Si": 29.83}, "method": "One cell of this glass, which learned potentials quenched from the melt and DFT then relaxed. One cell's values scatter about the glass's. Springs kept the hot anions from pairing. So fast a quench leaves more disorder than a real glass has, and the composition may really crystallise or unmix. VASP then calculated the cells in r²SCAN+rVV10 at one k-point, without spin. A cell counts as relaxed if no force is over 0.15 eV/Å. A learned potential proposes how the ions follow a strain or a field, and directions in which it slides are pinned. That can leave one cell's modulus a fifth too high. The moduli are Voigt's averages, an upper bound. Neighbours are counted within 1.32 times the cation's usual distance to its three nearest anions, and their means are over the cations. The mean bond length averages each kind of bond's median. The formation energy is from the elements' crystals and molecules, whose runs had their own cutoff and k-meshes, with no correction. The electrons' responses are plain r²SCAN's. The spectrum is of independent electrons on a finer mesh, with the empty bands raised by HSE06's shift. Tauc's line is fitted where α is 30,000 to 200,000 per cm, and no gap is given where it ends well below the cells' lowest transitions. The index is at 633 nm, from ε∞ in a finite field, with that spectrum's dispersion.", "check_against_measurements": {"summary": "Against measurements on dense films and bulk glasses of oxides and oxynitrides, this method's mean error, and its root-mean-square error in a change, were: density 1% low and 5% (45 cases); Young's modulus 18% low and 21% (29 cases); index 1% high and 3% (34 cases); dielectric constant κ 3% low and 37% (76 cases); Tauc gap 13% low and 23% (31 cases, and 1 with no value). Over amorphous materials of all sorts, they were 1% high and 2% for 50 bond lengths, and 1% high and 13% for 53 coordination numbers. No formation energy or thermal conductivity was compared.", "properties": {"density": {"bar": "met", "least_change_taken_as_resolved": "12%"}, "Young's modulus": {"bar": "missed, with an error in a change of 21% (23% among films), against a bar of 11% and 64% for predicting no change", "least_change_taken_as_resolved": "26%"}, "refractive index": {"bar": "missed, with an error in a change of 4.1% among films, against a bar of 3.5% and 19% for predicting no change", "least_change_taken_as_resolved": "7%"}, "dielectric constant κ": {"bar": "missed, with an error in a change of 37% (45% among films), against a bar of 15% and 90% for predicting no change", "least_change_taken_as_resolved": "57%"}, "Tauc gap": {"bar": "missed, with an error in a change of 23%, against a bar of 9% and 39% for predicting no change", "least_change_taken_as_resolved": "26%"}, "mean bond length": {"bar": "missed, with an error in a change of 2.7% among films, against a bar of 2% and 22% for predicting no change", "least_change_taken_as_resolved": "4%"}, "mean coordination number": {"bar": "missed, with an error in a change of 13% (15% among films), against a bar of 10% and 69% for predicting no change", "least_change_taken_as_resolved": "17%"}}}, "atoms_in_the_cell": {"Ca": 11, "N": 22, "O": 40, "Si": 31}, "density_g_per_cm3": 2.777, "youngs_modulus_gpa": 89.19, "mean_coordination": 4.476, "mean_bond_length_angstrom": 1.94, "formation_energy_ev_per_atom": -2.363, "bulk_modulus_gpa": 66.941, "shear_modulus_gpa": 34.896, "failures": [], "structure_from_the_learned_potential": {"cubic_cell_side_angstrom": 11.087, "positions_angstrom": {"Ca": [[1.875, 10.32, 4.53], [1.586, 1.877, 7.089], [10.431, 10.018, 8.092], [5.765, 4.91, 2.05], [0.74, 5.064, 6.214], [5.403, 0.567, 0.54], [8.15, 8.849, 10.488], [1.976, 5.648, 1.353], [9.261, 8.256, 2.945], [7.708, 2.729, 4.568], [9.036, 1.995, 10.63]], "N": [[10.982, 8.004, 9.102], [8.463, 4.122, 6.675], [7.516, 6.761, 5.849], [5.113, 6.119, 3.975], [0.81, 2.54, 2.61], [2.794, 4.455, 3.329], [5.926, 9.783, 5.753], [2.802, 6.002, 5.739], [6.414, 0.565, 7.457], [2.174, 3.469, 9.317], [5.015, 7.554, 7.183], [6.986, 5.888, 8.254], [3.527, 10.325, 10.947], [8.727, 4.036, 9.518], [4.368, 9.681, 8.443], [9.701, 1.378, 4.492], [6.308, 3.142, 8.259], [10.963, 3.331, 7.99], [3.17, 1.619, 3.892], [10.036, 5.836, 4.971], [7.452, 8.831, 7.924], [2.776, 7.306, 8.397]], "O": [[3.851, 0.118, 6.385], [4.063, 5.364, 0.541], [7.626, 5.138, 3.748], [10.493, 1.028, 1.043], [2.139, 1.744, 0.442], [6.525, 5.222, 10.796], [10.589, 9.812, 4.272], [2.046, 7.978, 10.914], [5.694, 2.72, 2.813], [2.794, 6.991, 3.142], [0.28, 0.097, 6.304], [7.45, 7.443, 1.326], [0.867, 10.218, 0.423], [8.847, 6.632, 10.01], [6.024, 4.57, 5.919], [4.399, 2.345, 10.099], [0.921, 3.025, 4.947], [8.696, 1.815, 8.158], [7.006, 1.244, 10.128], [8.724, 10.524, 6.197], [2.598, 0.885, 8.995], [5.574, 1.866, 5.252], [6.771, 9.056, 3.227], [0.26, 5.455, 9.732], [3.068, 8.796, 6.135], [5.497, 0.222, 3.305], [9.608, 3.659, 3.397], [5.075, 7.28, 10.009], [9.732, 10.819, 10.051], [9.884, 6.141, 2.299], [4.066, 2.43, 7.404], [4.188, 9.214, 3.933], [9.509, 9.528, 1.202], [4.493, 4.85, 9.029], [9.898, 6.182, 7.557], [0.058, 3.177, 10.972], [2.457, 9.253, 2.164], [4.829, 8.041, 1.684], [1.722, 9.703, 8.897], [6.517, 9.809, 0.652]], "Si": [[4.666, 3.273, 8.729], [7.785, 5.384, 9.711], [2.172, 2.949, 3.646], [7.227, 10.154, 6.865], [8.974, 5.807, 6.239], [3.307, 7.209, 6.716], [6.472, 5.78, 4.839], [6.401, 8.563, 1.645], [5.021, 1.263, 6.655], [9.285, 3.396, 8.048], [6.874, 4.439, 7.31], [5.681, 9.88, 4.088], [10.714, 2.537, 3.888], [3.654, 8.285, 2.728], [10.253, 6.538, 9.136], [4.363, 7.975, 8.751], [2.278, 9.483, 0.555], [10.398, 10.558, 0.418], [7.1, 1.642, 8.58], [2.747, 2.143, 10.069], [3.453, 5.762, 4.18], [4.968, 5.676, 10.362], [4.837, 1.71, 3.738], [0.649, 2.108, 1.01], [4.415, 9.621, 6.698], [6.783, 7.37, 7.329], [3.125, 10.457, 9.339], [1.53, 8.102, 9.305], [0.571, 3.855, 9.46], [10.077, 11.007, 5.238], [9.388, 5.295, 3.527]]}}, "structure_relaxed_by_dft": {"cubic_cell_side_angstrom": 11.055, "positions_angstrom": {"Ca": [[1.907, 10.315, 4.559], [1.604, 1.876, 7.049], [10.431, 10.007, 8.078], [5.874, 5.052, 2.002], [0.743, 5.052, 6.191], [5.409, 0.504, 0.53], [8.105, 8.821, 10.403], [1.955, 5.681, 1.363], [9.256, 8.248, 3.004], [7.677, 2.77, 4.515], [8.98, 2.012, 10.637]], "N": [[10.936, 7.978, 9.097], [8.446, 4.11, 6.643], [7.5, 6.761, 5.826], [5.099, 6.149, 3.958], [0.814, 2.523, 2.598], [2.76, 4.475, 3.298], [5.932, 9.744, 5.717], [2.819, 5.929, 5.752], [6.397, 0.55, 7.433], [2.194, 3.467, 9.306], [5.003, 7.566, 7.164], [6.969, 5.868, 8.217], [3.487, 10.298, 10.929], [8.717, 4.031, 9.475], [4.36, 9.667, 8.426], [9.668, 1.383, 4.479], [6.28, 3.126, 8.223], [10.956, 3.331, 7.946], [3.203, 1.64, 3.866], [10.02, 5.846, 4.959], [7.443, 8.81, 7.907], [2.779, 7.269, 8.401]], "O": [[3.844, 0.087, 6.331], [4.041, 5.367, 0.55], [7.633, 5.152, 3.731], [10.425, 1.011, 1.067], [2.127, 1.713, 0.449], [6.485, 5.15, 10.731], [10.56, 9.773, 4.267], [2.017, 7.942, 10.916], [5.749, 2.792, 2.825], [2.742, 7.003, 3.205], [0.302, 0.107, 6.278], [7.273, 7.22, 1.391], [0.822, 10.178, 0.41], [8.801, 6.614, 9.999], [6.014, 4.562, 5.868], [4.394, 2.314, 10.062], [0.936, 3.011, 4.928], [8.68, 1.804, 8.145], [6.984, 1.23, 10.105], [8.719, 10.494, 6.191], [2.569, 0.879, 8.96], [5.592, 1.853, 5.23], [6.743, 9.015, 3.192], [0.258, 5.432, 9.726], [3.048, 8.735, 6.106], [5.54, 0.259, 3.256], [9.599, 3.667, 3.383], [5.092, 7.256, 9.986], [9.662, 10.779, 10.029], [9.915, 6.15, 2.284], [4.047, 2.408, 7.358], [4.159, 9.272, 3.912], [9.425, 9.465, 1.206], [4.468, 4.84, 8.975], [9.873, 6.163, 7.542], [0.045, 3.121, 10.908], [2.384, 9.244, 2.188], [4.737, 8.04, 1.688], [1.711, 9.658, 8.877], [6.494, 9.68, 0.619]], "Si": [[4.635, 3.254, 8.688], [7.755, 5.36, 9.676], [2.187, 2.954, 3.615], [7.217, 10.125, 6.842], [8.949, 5.8, 6.219], [3.301, 7.158, 6.716], [6.459, 5.793, 4.812], [6.334, 8.458, 1.642], [5.01, 1.237, 6.618], [9.276, 3.378, 8.011], [6.847, 4.418, 7.27], [5.681, 9.882, 4.055], [10.696, 2.53, 3.875], [3.592, 8.291, 2.761], [10.213, 6.508, 9.127], [4.357, 7.968, 8.748], [2.24, 9.46, 0.573], [10.319, 10.511, 0.434], [7.077, 1.63, 8.553], [2.739, 2.121, 10.051], [3.449, 5.747, 4.172], [4.934, 5.646, 10.323], [4.87, 1.752, 3.705], [0.635, 2.077, 1.007], [4.418, 9.549, 6.669], [6.776, 7.356, 7.311], [3.108, 10.426, 9.316], [1.519, 8.055, 9.295], [0.583, 3.837, 9.428], [10.054, 10.983, 5.225], [9.39, 5.302, 3.507]]}}, "run_times": ["melt and quench on the learned potential PET-MAD-S 1.6 (with VASP's single points, to correct its pressure), 6 runs (97 to 104 atoms): 4,224 to 8,028 s each on 4 vCPUs (AMD EPYC).", "r²SCAN+rVV10 relaxation in VASP, 6 runs (97 to 104 atoms): 223 to 2,918 s each on 16 vCPUs (AMD EPYC, Intel Xeon).", "r²SCAN response to a field in VASP, 4 runs (97 to 104 atoms): 897 to 1,979 s each on 16 vCPUs (AMD EPYC, Intel Xeon).", "r²SCAN+rVV10 force constants in VASP, 4 runs (97 to 104 atoms): 477 to 1,005 s each on 16 vCPUs (AMD EPYC, Intel Xeon).", "r²SCAN+rVV10 elastic constants in VASP, 6 runs (97 to 104 atoms): 618 to 1,439 s each on 16 vCPUs (AMD EPYC, Intel Xeon).", "HSE06 levels in VASP, 4 runs (97 to 104 atoms): 109 to 413 s each on 16 vCPUs (AMD EPYC, Intel Xeon).", "r²SCAN optical spectrum in VASP, 4 runs (97 to 104 atoms): 509 to 714 s each on 16 vCPUs (AMD EPYC, Intel Xeon)."]}